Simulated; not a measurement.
{"formula": "Nb6Fe16Si7", "space_group": "Fm-3m", "property": "electric field gradients and quadrupole couplings", "method": {"name": "r²SCAN", "program": "dft", "known_error": "In our tests on 74 crystals, none a known magnet or with a U, 83 quadrupole couplings lay typically 10% from the measured ones, but small ones can be far off, and in four salts with nearly degenerate d orbitals Fe's Mössbauer splittings were mostly 1.6 to 3 times too large."}, "notes": ["The gradients are for atoms at rest. Vzz is the tensor's principal value of largest size. A coupling is the size of eQVzz/h, for the isotope's tabulated quadrupole moment Q (Stone, IAEA, INDC(NDS)-0833, 2021). A site's number counts its element's sites in the structure's order.", "The remaining notes are on the crystal's structure and ground state.", "r²SCAN puts the magnetic metals Cr, Fe and Co too low in energy beside many of their compounds, so one that has been made can seem unstable, most of all where that element is among its competing phases.", "r²SCAN can give a metal moments that are too large, or that the real one lacks, and can choose the wrong order."], "caution": "Some of these results are doubtful; see the notes after them.", "structure": {"cell": {"a": 11.38}, "sites": [["Nb", "24e", 0.3013, 0, 0], ["Fe", "32f", 0.1193, 0.1193, 0.1193], ["Fe", "32f", 0.3286, 0.3286, 0.3286], ["Si", "4a", 0, 0, 0], ["Si", "24d", 0, 0.25, 0.25]], "relaxed_in": "r²SCAN", "starting_structure": "a calculated one from the Materials Project"}, "values": {"sites": {"Nb": {"Vzz_1e21_V_per_m2": 2.52, "asymmetry": 0.0, "Vzz_axis": "along ⟨100⟩", "isotope": "93Nb", "quadrupole_coupling_size_MHz": 19.5, "highest_NQR_line_MHz": 3.25}, "Fe1": {"Vzz_1e21_V_per_m2": -2.11, "asymmetry": 0.18}, "Fe2": {"Vzz_1e21_V_per_m2": 0.76, "asymmetry": 0.99}, "Si1": {"Vzz_1e21_V_per_m2": 0.9, "asymmetry": 0.0}, "Si2": {"Vzz_1e21_V_per_m2": -3.02, "asymmetry": 0.57}}}, "ground_state": {"method": "r²SCAN", "program": "dft", "energy_above_hull_meV_per_atom": 76, "magnetic_order": "antiferromagnetic"}, "notes_on_the_results": {"notes": ["Among the atoms of Nb, Vzz lies along 3 different directions.", "By Löwdin's projections, Nb's d orbitals hold 4.36 electrons, and dxy + dx²−y² − (dxz + dyz)/2 − dz² is +0.01, with z along the axis of Vzz. These counts move charge from anions to cations, so they compare only between sites with like neighbours, and to about 0.03 electron. A positive imbalance makes Vzz more positive, but uneven p orbitals, which aren't counted, often outweigh it.", "At Fe1, Fe2, Si1 and Si2, a coarser mesh of k-points may change the gradient by up to a quarter, or by 0.04 × 10²¹ V/m² where it is small.", "The gradients are those of the magnetic state, whose order, uneven filling of the orbitals or slight distortion can give a site a gradient or an asymmetry that the structure's symmetry forbids. Where it makes a site's atoms differ, the largest is given. Vzz runs from +1.97 to +2.52 at Nb and from −3.02 to −2.59 at Si2. An NQR line leaves out the hyperfine field of that order, which would split it.", "Where the asymmetry is near 1, Vzz's sign and axis say little.", "The remaining notes are on the crystal's structure and ground state.", "In its magnetic order, a distortion strains the crystal by up to 0.6% and shifts atoms by up to 0.05 Å, which is averaged out in the structure that is given."]}, "run_times": {"this_property": ["r²SCAN single point with electric field gradients, 2 runs (58 atoms, spin-polarised): 84 s (72 k-points) and 4.1 min (150 k-points) on 16 vCPUs (AMD EPYC).", "r²SCAN single point (58 atoms, 108 k-points, spin-polarised): 3.0 min on 16 vCPUs (AMD EPYC).", "Together these used 2.3 vCPU-hours."]}}